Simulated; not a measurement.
{"formula": "NbZn15", "space_group": "P-6m2", "property": "Bader charges", "method": {"name": "r²SCAN, with Bader's analysis of the density", "program": "our DFT code", "known_error": "In our tests on over 100 crystals, our DFT code's and VASP's mean charges of an element differed by 0.01 e in the median, and by about 0.3 e at most, in perchlorates, where our DFT code's match a calculation with all the electrons."}, "notes": ["Sites are numbered by element in the order of the structure's list, and are given only where an element's atoms differ by 0.05 e or more.", "A Bader charge is not an oxidation state: in a salt it's usually smaller, and in an alloy it also counts how the atoms share the space.", "Our own script averages the atoms' charges, and gives any maximum of the density on a bond between two like atoms of a non-metal or metalloid to those atoms.", "Electrons between the atoms, as in an electride, count as an atom's unless the density has a maximum there."], "structure": {"cell": {"a": 5.579, "c": 8.624}, "sites": [["Nb", "1a", 0, 0, 0], ["Zn", "1b", 0, 0, 0.5], ["Zn", "2h", "1/3", "2/3", 0.2457], ["Zn", "3j", 0.5026, 0.4974, 0], ["Zn", "3k", 0.4978, 0.5022, 0.5], ["Zn", "6n", 0.8332, 0.1668, 0.2552]], "relaxed_in": "r²SCAN", "starting_structure": "a calculated one from the Alexandria database"}, "values": {"mean_charges_e": {"Nb": 0.7, "Zn": -0.05}, "charges_of_unlike_sites_e": {"Zn1": -0.02, "Zn2": 0.12, "Zn3": -0.13, "Zn4": -0.02, "Zn5": -0.07}, "mean_basin_volumes_Å3": {"Nb": 16.0, "Zn": 14.4}}, "ground_state": {"method": "r²SCAN", "program": "our DFT code", "energy_above_hull_meV_per_atom": 61, "magnetic_order": "none"}, "run_times": {"this_property": ["Our DFT code, r²SCAN single point with Bader charges (16 atoms, 1,152 k-points): 32 s on 16 vCPUs (AMD EPYC)."]}}